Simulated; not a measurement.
{"formula": "BaYPdSe3", "space_group": "P2_1/m", "property": "Bader charges", "method": {"name": "r²SCAN+rVV10, with Bader's analysis of the density", "program": "our DFT code", "known_error": "In our tests on over 100 crystals, our DFT code's and VASP's mean charges of an element differed by 0.01 e in the median, and by about 0.3 e at most, in perchlorates, where our DFT code's match a calculation with all the electrons."}, "notes": ["Sites are numbered by element in the order of the structure's list, and are given only where an element's atoms differ by 0.05 e or more.", "A Bader charge is not an oxidation state: in a salt it's usually smaller, and in an alloy it also counts how the atoms share the space.", "Our own script averages the atoms' charges, and gives any maximum of the density on a bond between two like atoms of a non-metal or metalloid to those atoms.", "Electrons between the atoms, as in an electride, count as an atom's unless the density has a maximum there."], "values": {"mean_charges_e": {"Ba": 1.44, "Y": 1.95, "Pd": -0.04, "Se": -1.12}, "charges_of_unlike_sites_e": {"Se1": -1.27, "Se2": -1.37, "Se3": -0.71}, "mean_basin_volumes_Å3": {"Ba": 27.0, "Y": 15.2, "Pd": 19.2, "Se": 33.7}}, "structure": {"cell": {"a": 8.615, "b": 4.211, "c": 9.364, "beta": 105.82}, "sites": [["Ba", "2e", 0.1952, 0.25, 0.2398], ["Y", "2e", 0.6812, 0.25, 0.157], ["Pd", "2e", 0.0934, 0.25, 0.5698], ["Se", "2e", 0.1066, 0.25, 0.8718], ["Se", "2e", 0.5486, 0.25, 0.8378], ["Se", "2e", 0.7761, 0.25, 0.4742]], "relaxed_in": "r²SCAN+rVV10", "starting_structure": "a calculated one from the Alexandria database"}, "ground_state": {"method": "r²SCAN+rVV10", "program": "our DFT code", "energy_above_hull_meV_per_atom": 54, "magnetic_order": "none"}, "run_times": {"this_property": ["Our DFT code, r²SCAN+rVV10 single point with Bader charges (12 atoms, 294 k-points): 39 s on 16 vCPUs (Intel Xeon)."]}}